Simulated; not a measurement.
{"formula": "TaVO5", "space_group": "P2_1/c", "property": "point defect", "of": {"defect": "V vacancy", "site": ["V", "4e", 0.1544, 0.7406, 0.562]}, "method": {"name": "r²SCAN supercell at one k-point, searched from several starting structures in PBEsol, corrected for its size, and set against HSE06's band edges", "program": "VASP 6.6.1, with our DFT code for the band edges and the permittivity, our DFT code for the search for higher spins, and pydefect 0.10.1 for the correction", "known_error": "This sort of defect wasn't checked systematically, but donors' levels deeper than 0.1 eV were 0.4 eV from measured ones on average, and anion vacancies' 0.6 eV; formation energies were 0.5 eV off for Schottky and Frenkel pairs, nearly all in halides, and a like calculation of neutral oxygen vacancies was 0.8 eV off."}, "notes": ["O₂ is taken as no richer than at 1000 K and 1 bar, and all else is at 0 K.", "The remaining notes are on the crystal's structure and ground state.", "In our tests on thirteen oxides of pentavalent V, the gap in r²SCAN was from 13% narrower than the measured one to 30% wider, and more often wider."], "caution": "Some of these results are doubtful; see the notes after them.", "values": {"host_band_gap_eV": 3.6, "stable_charges": null, "transition_levels": [{"charges": "+3/+2", "above_valence_band_eV": 1.87, "below_conduction_band_eV": 1.74}, {"charges": "+2/+1", "above_valence_band_eV": null, "below_conduction_band_eV": null}, {"charges": "+1/0", "above_valence_band_eV": null, "below_conduction_band_eV": null}, {"charges": "0/-1", "above_valence_band_eV": 2.15, "below_conduction_band_eV": 1.46}, {"charges": "-1/-5", "above_valence_band_eV": 2.58, "below_conduction_band_eV": 1.02}], "formation_energy_with_fermi_level_at_valence_band_top_eV": {"+3": 0.22, "+2": 2.09, "+1": null, "0": 6.33, "-1": 8.48, "-2": 11.55, "-3": 14.01, "-4": 16.76, "-5": 18.79}, "formation_energy_with_fermi_level_in_mid_gap_eV": null, "growth_for_these_energies": {"favours_the_defect": "most", "chemical_potentials_from_elements_at_0_K_eV": {"V": -6.22}, "in_equilibrium_with": ["O₂ gas at 1000 K and 1 bar", "solid Ta₉VO₂₅ from the Materials Project"]}, "opposite_growth": {"chemical_potentials_from_elements_at_0_K_eV": {"V": -3.65}, "in_equilibrium_with": ["solid Ta₉VO₂₅ from the Materials Project", "solid V₆O₁₁ from the Materials Project"], "adds_to_formation_energy_eV": 2.57}, "unpaired_electrons": {"+3": 2, "+2": 1, "+1": 0, "0": 1, "-1": 2, "-5": 0}}, "structure": {"cell": {"a": 13.778, "b": 5.53, "c": 13.901, "beta": 120.34}, "sites": [["Ta", "4e", 0.0587, 0.2472, 0.3578], ["Ta", "4e", 0.4413, 0.7486, 0.7991], ["V", "4e", 0.1544, 0.7406, 0.562], ["V", "4e", 0.3457, 0.2424, 0.9076], ["O", "4e", 0.0054, 0.5197, 0.2604], ["O", "4e", 0.0768, 0.7452, 0.1268], ["O", "4e", 0.1194, 0.5251, 0.9724], ["O", "4e", 0.128, 0.0237, 0.9925], ["O", "4e", 0.2045, 0.248, 0.3654], ["O", "4e", 0.2953, 0.7425, 0.1611], ["O", "4e", 0.3749, 0.522, 0.3669], ["O", "4e", 0.378, 0.0234, 0.3509], ["O", "4e", 0.423, 0.2371, 0.5499], ["O", "4e", 0.4971, 0.0192, 0.757]], "relaxed_in": "r²SCAN", "starting_structure": "a calculated one from the Materials Project"}, "ground_state": {"method": "r²SCAN", "program": "our DFT code", "energy_above_hull_meV_per_atom": 0, "magnetic_order": "none"}, "notes_on_the_results": {"notes": ["Charges from +3 to −5 were calculated, in a supercell of 112 atoms whose images lie 11.1 Å apart. There, at one mean-value k-point, away from Γ, VASP relaxed 72 defect structures with PBEsol, and then, with r²SCAN, the best at each charge that the defect held. A relaxation stops, often at its first step in the second functional, once it is predicted to gain under 4 meV more in the first or 8 meV in the second, and that gain is counted. One that runs out of steps may have up to 50 meV left. The size correction (after Kumagai and Oba) uses a static permittivity of 25 to 44 by axis. Of two sites it is on the one that is lowest at a charge of −5, by 0.00 eV in PBEsol. Its other charges were started only there, and on another site its levels may differ.", "Aligned by the mean electrostatic potential, HSE06's valence-band top lies 0.67 eV below r²SCAN's, and its conduction-band bottom 0.35 eV above r²SCAN's, whose gap is 2.58 eV with the supercell's settings. These values leave out spin–orbit coupling, which hardly changes the ground state's gap. Unless it is said below, a deep level stays put while those edges move, so its depth changes by that edge's shift.", "The level (−1/−5) takes more than one electron at once (negative U), and there the charge −2 lies 0.49 eV higher, −3 lies 0.37 eV higher and −4 lies 0.55 eV higher.", "At a charge of −5, its 4 nearest O (at first 1.69 to 1.72 Å away) move by up to 0.4 Å outwards. At a charge of −1, with two unpaired electrons and 94% of the atoms' spin on two O, one O atom nearby moves 1.5 Å, into the empty site, and then has 1 O at 1.22 Å. At a charge of 0, with one unpaired electron and 95% of the atoms' spin on three O, one O atom nearby moves 2.2 Å, into the empty site, and then has 2 O at 1.33 to 1.38 Å. At a charge of +2, with one unpaired electron and 87% of the atoms' spin on three O, one O atom nearby moves 3.0 Å, into the empty site, and then has 1 O at 1.30 Å, while one other O atom moves 1.6 Å, and 4 atoms have between them formed 2 O–O bonds of 1.30 Å. At a charge of +3, with two unpaired electrons and 90% of the atoms' spin on two O, one O atom nearby moves 2.1 Å, and then has 1 O at 1.22 Å, while 2 other O atoms move 1.4 Å, and 4 atoms have between them formed 2 O–O bonds of 1.23 Å.", "At a charge of +1 it or the atoms near it can rearrange, but the best such structure that was found misses being stable by 0.31 eV where it comes nearest: one O atom nearby moves 2.1 Å, into the empty site, and then has 2 O at 1.37 to 1.45 Å, while one other O atom moves 1.7 Å, and 4 atoms have between them formed 3 O–O bonds of 1.37 to 1.45 Å.", "Where a closed shell's last filled and first empty orbitals lay close in energy and were at least partly localised, our DFT code relaxed it in r²SCAN both without spin and as a triplet. For the charge of +3, where they lay 0.41 eV apart, the triplet was then relaxed in VASP too, and there it lies 1.17 eV lower than the closed shell, and so takes its place. No state with opposed spins and no net moment was sought.", "The following capture's numbers are only for information, and aren't settled, since the energy of one of its two charges isn't. At a charge of 0 the defect can capture a hole from the valence-band top, which frees 1.81 eV. The atoms then rearrange, by 12.4 amu^½ Å in mass-weighted distance, and give 1.40 eV to phonons, so the emission peaks at 0.41 eV. Of that relaxation, 0.28 eV is the correction for the cell's size, mostly for the ions' polarisation beyond it. The motion and its forces are only those within the cell. An atom moves by 1.5 Å or more, so that distance is too long if a like site lies nearer. By the forces that set off that motion, the phonons' mean energy is 42 meV, and so the Huang–Rhys factor is 34. That makes the band 0.57 eV wide at half its height in the cold, and 0.70 eV at 300 K. The two states' parabolas cross 0.03 eV up, which is the classical barrier to capture without light. Any error in HSE06's gap passes into these energies. This capture is at the level (+1/0), 1.81 eV above the valence-band top and 1.79 eV below the conduction-band bottom. That isn't among the levels above, since the state at a charge of +1 misses being stable by 0.31 eV where it comes nearest. In that state, one O atom nearby moves 2.1 Å, into the empty site, and then has 2 O at 1.37 to 1.45 Å, while one other O atom moves 1.7 Å, and 4 atoms have between them formed 3 O–O bonds of 1.37 to 1.45 Å.", "At a charge of −3 or above, the vacancy's holes can bond the anions around it in many ways. So further starting structures brought those anions together, or moved one towards the empty site. The most promising new structures, if any, were also relaxed in r²SCAN, and count where it finds them clearly lower. A still lower one isn't ruled out. At a charge of −5 the correction for the cell's size is 1.0 eV. It takes the charge as a point, and hasn't been tested here at so high a charge, so what rests on that state is less sure than usual.", "The closed shell at a charge of +1 came out unstable beside a stable open one, from whose structure it wasn't started. So a lower form or spin of it may have been missed, and its energy and levels aren't settled. That charge may be the lowest in mid-gap, so the energy there isn't settled.", "These numbers aren't settled, and are only for information. The charges that came out stable are +3, +2, 0, −1 and −5. With the Fermi level at the valence-band top, the formation energy came out at 4.52 eV at a charge of +1. Counted from the valence-band top, the runs put the level (+2/0) at 2.12 eV. In mid-gap the formation energy came out at 5.62 eV.", "Each charge's spin was chosen at a k-point that splits degenerate levels, and in PBEsol unless another came close there or a triplet was run as above, so a higher one may be the true one. Only the nearest neighbours are listed, so longer bonds may be left out. In such a compound of Ta and V, HSE06's gap may be too wide as well as too narrow, and the levels' depths err with it. The edges' error also passes into the formation energies of charged states, and of those with a shallow or localised carrier."]}, "run_times": {"this_property": ["Our DFT code, HSE06 single point (56 atoms, 8 k-points): 3.6 min on 32 vCPUs (AMD EPYC).", "Our DFT code, r²SCAN single point with band energies (56 atoms, 30 k-points, bands at 4 k-points): 22 s on 16 vCPUs (AMD EPYC).", "Our DFT code, r²SCAN DFPT Γ-point phonons, permittivity and Born charges with their ground state (56 atoms, 16 k-points, further k-points of its own for the field's response): 8.1 min on 16 vCPUs (AMD EPYC).", "pydefect, finite-size charge corrections, 83 runs: 2 to 5 s each on 4 vCPUs, summing to 3.9 min.", "Our DFT code, r²SCAN relaxation of a supercell's atoms, to compare its spins (111 atoms, 1 k-point, 6 steps): 5.5 min on 4 vCPUs (Intel Xeon).", "Our DFT code, r²SCAN relaxation of a supercell's atoms, to compare its spins (111 atoms, 1 k-point, spin-polarised, 15 steps): 29 min on 16 vCPUs (Intel Xeon).", "Its runs, timed or not, include those on the perfect crystal, and any on an element, but not those behind its hull of competing phases."]}}